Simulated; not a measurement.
{"formula": "MoRu4Ga3", "space_group": "I4/mmm", "property": "relaxed structure and formation energy", "method": {"name": "r²SCAN", "program": "dft", "known_error": "On alloys and other crystals with few anions or none in our tests, it missed measured formation enthalpies by 0.05 eV per atom and volumes by 1.5% on average. Its competing phases and elements may have used one too. Put on one zero, their energies agreed within 0.13 meV per atom in nine of ten, but about one magnetic run in fifty ended in another state."}, "notes": ["A learned potential took the relaxation's first steps, and DFT finished it. No distortion of lower symmetry was looked for, except any that an order of spins or orbitals brings, so the crystal may be unstable against one.", "The hull is built from a list of measured and predicted phases of these elements, in the same method. Most of those were relaxed by a learned potential and then loosely by DFT, which in a few left the potential's cell as it was.", "In our tests the cohesive energies of 22 transition metals missed by 0.4 eV per atom on average, and a compound carries its elements' errors in proportion.", "The states at the Fermi level are averaged over about 0.1 eV.", "A label such as Ga1 counts that element's sites, in the structure's order.", "The formation energy is relative to bcc Mo, hcp Ru and α-Ga.", "Our list of phases has no other structure of this formula, so none was compared."], "structure": {"cell": {"a": 4.278, "c": 12.048}, "sites": [["Mo", "2a", 0, 0, 0], ["Ru", "8g", 0, 0.5, 0.1263], ["Ga", "2b", 0, 0, 0.5], ["Ga", "4e", 0, 0, 0.2507]], "relaxed_in": "r²SCAN", "before_relaxation": {"source": "a calculated one from the Alexandria database", "space_group": "I4/mmm", "cell": {"a": 4.322, "c": 12.148}, "sites": [["Mo", "2a", 0, 0, 0], ["Ru", "8g", 0, 0.5, 0.1264], ["Ga", "2b", 0, 0, 0.5], ["Ga", "4e", 0, 0, 0.2505]]}}, "values": {"formation_energy_eV_per_atom": -0.337, "energy_above_hull_meV_per_atom": 0, "cohesive_energy_eV_per_atom": 5.25, "band_gap_eV": 0.0, "states_at_fermi_level_per_eV_per_atom": 0.27, "unenhanced_sommerfeld_coefficient_mJ_per_K2_per_mol_of_atoms": 0.63, "density_g_per_cm3": 10.68, "volume_Å3_per_atom": 13.78, "magnetic_order": "none", "dimensions_of_bonding": 3, "is_polar": false, "nearest_neighbours_Å": {"Ru–Ga": 2.6, "Mo–Ru": 2.63}, "neighbours": {"Mo": "8 Ru at 2.63 Å and 6 Ga (2 at 3.02 and 4 at 3.03 Å)", "Ru": "6 Ga (2 at 2.60, 2 at 2.61 and 2 at 2.63 Å), 2 Mo at 2.63 Å and 6 Ru (1 at 2.98, 4 at 3.03 and 1 at 3.04 Å)", "Ga1": "8 Ru at 2.63 Å, 2 Ga at 3.00 Å and 4 Mo at 3.03 Å", "Ga2": "8 Ru (4 at 2.60 and 4 at 2.61 Å), 5 Ga (1 at 3.00 and 4 at 3.03 Å) and 1 Mo at 3.02 Å"}, "lowest_mixture_of_other_formulas": [{"formula": "MoRu6Ga5", "space_group": "Immm", "share_of_atoms": 0.9, "formation_energy_eV_per_atom": -0.346, "structure_is_from": "Alexandria"}, {"formula": "MoRu3", "space_group": "P6_3/mmc", "share_of_atoms": 0.067, "formation_energy_eV_per_atom": -0.05, "structure_is_from": "the Materials Project"}, {"formula": "Mo", "share_of_atoms": 0.033}], "energy_above_that_mixture_meV_per_atom": -22}, "notes_on_the_results": {"notes": ["The relaxed crystal is itself among the listed phases, one from Alexandria.", "No lower state came from starting with parallel or opposed spins."]}, "run_times": {"relaxation_and_ground_state": ["The learned potential PET-MAD, first guess at the structure, which DFT may not use (8 atoms): 15 s on 4 vCPUs (AMD EPYC).", "r²SCAN single point, 9 runs: from 6 s (8 atoms, 256 k-points, light settings) to 26 s (16 atoms, 128 k-points, spin-polarised, light settings) on 4 vCPUs (AMD EPYC), summing to 1.9 min.", "r²SCAN single point (16 atoms, 144 k-points, spin-polarised, light settings): 14 s on 16 vCPUs (AMD EPYC).", "r²SCAN relaxation (8 atoms, 400 k-points, 5 steps): 15 s on 4 vCPUs (AMD EPYC).", "r²SCAN single point with band energies (8 atoms, 400 k-points, bands at 184 k-points): 16 s on 4 vCPUs (AMD EPYC).", "Together these used 14 vCPU-minutes."]}}